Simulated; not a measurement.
{"formula": "Ti2Co21B6", "space_group": "Fm-3m", "property": "magnetic moments under pressure", "method": {"name": "r²SCAN, from cells of slightly less and more volume with the shape and atoms relaxed, at 0 K", "program": "dft", "known_error": "In our tests of r²SCAN on three strongly magnetic metals, the net moment's fall with pressure was within 12% of the measured one in two of them, but three times too small in YFe₂, and in 29 crystals whose d ln m/d ln V was 1 or more, another meta-GGA found no magnetic order in half, and typically differed by a factor of two in the rest."}, "notes": ["The remaining notes are on the crystal's structure and ground state.", "r²SCAN puts the magnetic metals Cr, Fe and Co too low in energy beside many of their compounds, so one that has been made can seem unstable, most of all where that element is among its competing phases.", "r²SCAN can give a metal moments that are too large, or that the real one lacks, and can choose the wrong order."], "caution": "Some of these results are doubtful; see the notes after them.", "structure": {"cell": {"a": 10.417}, "sites": [["Ti", "8c", 0.25, 0.25, 0.25], ["Co", "4a", 0, 0, 0], ["Co", "32f", 0.3823, 0.3823, 0.3823], ["Co", "48h", 0, 0.1715, 0.1715], ["B", "24e", 0.2747, 0, 0]], "relaxed_in": "r²SCAN", "starting_structure": "a calculated one from the Materials Project"}, "values": {"log_moment_slope_with_log_volume": 1.95, "hydrostatic_bulk_modulus_GPa": 224}, "ground_state": {"method": "r²SCAN", "program": "dft", "energy_above_hull_meV_per_atom": 50, "magnetic_order": "ferromagnetic"}, "notes_on_the_results": {"notes": ["With 2% less and more volume (steps of 0.02 in ln V), and the shape and atoms relaxed, in the same magnetic order, the pressure changes by +4.83 and −4.14 GPa, which is a bulk modulus of 224 GPa.", "The integral of the spin density's size, which is 1.14 μB per atom, changes by −3.12% when squeezed and by +4.67% when stretched, so d ln m/d ln V is 1.95. The net moment changes by −0.778 and +1.235 μB per formula unit.", "Its elastic constants didn't settle whether the structure is mechanically stable, and these results are for it with its symmetry kept."]}, "run_times": {"this_property": ["r²SCAN relaxation in a fixed cell, 3 runs (29 atoms, 7×7×7 k-mesh, spin-polarised): from 43 s (3 steps) to 72 s (4 steps) on 16 vCPUs (AMD EPYC), summing to 2.9 min."]}}